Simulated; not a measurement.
{"formula": "Sr2Pd4GeSi3", "space_group": "P-4m2", "property": "optical response and colour of a metal", "method": {"name": "r²SCAN", "program": "dft", "known_error": "In our tests on 21 metals, its reflectance near 633 nm missed the measured one by 4 percentage points in the median, but by 19 to 28 in copper, TiN and AuAl₂, and in an earlier test by 38 in VN."}, "notes": ["The spectrum is that of independent particles, without local fields or spin–orbit coupling. The free electrons' damping isn't calculated, but taken as 0.1 eV. The transitions between bands are smeared by 0.1 eV, and their lifetimes, which would smooth peaks and dips, are left out.", "A reflectance is a flat surface's at normal incidence, and the colour is that of its mirror reflection in daylight. They and ε are means over polarisations. The film is free-standing and has that mean ε, and the sunlight is AM1.5G. The sphere is far smaller than the wavelength, and a value for a range is a mean over photon energy.", "The lowest plasmon is taken as the first energy at which ε₁ rises through zero with an ε₂ under 2, or under 5 if that zero is sharp. The strongest peak of energy loss can lie far higher. Over 8 eV ε₁ often grazes zero, so the plasmon can be many eV wide, and another zero could have counted. Its energy hasn't been tested against measurement."], "structure": {"cell": {"a": 4.329, "c": 10.041}, "sites": [["Sr", "2g", 0, 0.5, 0.2532], ["Pd", "1a", 0, 0, 0], ["Pd", "1b", 0.5, 0.5, 0], ["Pd", "2g", 0, 0.5, 0.63], ["Ge", "1c", 0.5, 0.5, 0.5], ["Si", "1d", 0, 0, 0.5], ["Si", "2g", 0, 0.5, 0.8802]], "relaxed_in": "r²SCAN", "starting_structure": "a calculated one from the Alexandria database"}, "values": {"unscreened_plasma_energy_of_free_electrons_eV": 5.13, "least_unscreened_plasma_energy_over_polarisations_eV": 3.31, "polarisation_of_plasmon_and_onset": "across c", "lowest_plasmon_eV": 13.63, "interband_onset_eV": null, "reflectance_percent": {"450 nm": 54, "550 nm": 67, "633 nm": 72, "650 nm": 73}, "permittivity_at_633_nm": {"ε1": -12, "ε2": 9.9}, "interband_ε2": {"0.5 eV": 43, "0.75 eV": 62, "1 eV": 39, "1.25 eV": 28, "1.5 eV": 21, "2 eV": 9.3, "3 eV": 3.7, "5 eV": 6.1}, "plasmonic_quality_−ε1/ε2_at_633_nm": 1.2, "colour_CIELAB": {"L*": 86, "a*": -1, "b*": 12, "C*": 12}, "sunlight_absorbed_by_an_opaque_piece_percent": 30, "daylight_through_a_10_nm_film_percent": 42, "width_of_hyperbolic_range_eV": 0.0, "absorption_of_a_small_sphere_in_water_um2_per_um3": {"400 to 700 nm": 39, "700 to 1350 nm": 3.7}, "mean_interband_ε2_from_800_to_2500_nm": 39}, "ground_state": {"method": "r²SCAN", "program": "dft", "energy_above_hull_meV_per_atom": 35, "magnetic_order": "none"}, "notes_on_the_results": {"notes": ["The free electrons' plasma energy is 5.13 eV (5.8 across c and 3.3 along c). The plasmon is given for light polarised across c, where the crystal conducts best. That polarisation's ε₁ first rises through zero at 3.15 eV, but with an ε₂ of 4.6 that is too damped to count as a plasmon. With such a loss a zero counts only if its width is under a fifth of its energy, and this one's width is 1.52 eV. The lowest zero that is sharp, or has little loss, is the plasmon at 13.63 eV. By axis, the lowest plasmons are: none under 8 eV (a zero at 3.15 eV is too damped) across c and 3.23 eV (a zero at 0.51 eV is too damped) along c.", "Up to 8 eV, the mean ε₂ of the transitions between bands has local peaks of 63 at 0.7 eV and 7.2 at 5.4 eV. For light polarised across c, the ε₂ of the transitions between bands is already over 1 at 0.3 eV, the lowest energy that is looked at, so no onset is given. A clear window, in which it stays under 1 just above the plasmon, is looked for only where the plasmon lies under 5 eV.", "At 633 nm, depending on the polarisation, it reflects 73% across c and 69% along c, a contrast of 4 points.", "Between 0.5 and 5 eV, a small sphere of it in water absorbs with its most prominent peak at 2.88 eV, where its cross-section for each volume is 75 μm² per μm³ and ε is −3.1 + 3.3i for the polarisation that absorbs most. The sphere's plasmon needs ε₁ near −3.5 and a small ε₂.", "From 6.23 eV to 7.02 eV, ε₁ is negative for one polarisation and positive for another, and that is the widest of several such stretches. But to count as hyperbolic it has to be larger in size than ε₂ in both, and no such range is 0.05 eV wide. Within that stretch it comes nearest at 6.68 eV, where ε is 0.25 + 4.9i across c and −0.55 + 4.9i along c."]}, "run_times": {"this_property": ["r²SCAN single point with independent-particle optics (10 atoms, 294 k-points, 147-point k-mesh for the optics, 148 bands, k·p interpolation between the k-points): 1.9 min on 4 vCPUs (AMD EPYC)."]}}